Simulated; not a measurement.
{"formula": "Ca2Pt4AgGa3", "space_group": "P-4m2", "property": "electric field gradients and quadrupole couplings", "method": {"name": "r²SCAN", "program": "dft", "known_error": "These runs use's own PAW data, which differ from the ground state's."}, "notes": ["The gradients are for atoms at rest. Vzz is the tensor's principal value of largest size. A coupling is the size of eQVzz/h, for the isotope's tabulated quadrupole moment Q (Stone, IAEA, INDC(NDS)-0833, 2021). A site's number counts its element's sites in the structure's order.", "Spin–orbit coupling is left out, which can move the gradients at and beside Pt. In our tests it moved some heavy elements' by next to nothing, and Bi's in Bi₂Se₃ by over half."], "caution": "Some of these results are doubtful; see the notes after them.", "values": {"sites": {"Ca": {"Vzz_1e21_V_per_m2": 1.89, "asymmetry": 0.2, "isotope": "43Ca", "quadrupole_coupling_size_MHz": 1.87, "highest_NQR_line_MHz": 0.398}, "Pt1": {"Vzz_1e21_V_per_m2": 13.2, "asymmetry": 0.0, "Vzz_axis": "along c"}, "Pt2": {"Vzz_1e21_V_per_m2": 12.2, "asymmetry": 0.0, "Vzz_axis": "along c"}, "Pt3": {"Vzz_1e21_V_per_m2": -18.0, "asymmetry": 0.08, "Vzz_axis": "along c (towards a neighbouring Ga)"}, "Ag": {"Vzz_1e21_V_per_m2": -0.45, "asymmetry": 0.0}, "Ga1": {"Vzz_1e21_V_per_m2": -2.23, "asymmetry": 0.0, "isotope": "69Ga", "quadrupole_coupling_size_MHz": 9.2, "highest_NQR_line_MHz": 4.6}, "Ga2": {"Vzz_1e21_V_per_m2": -7.3, "asymmetry": 0.04, "isotope": "69Ga", "quadrupole_coupling_size_MHz": 30.2, "highest_NQR_line_MHz": 15.1}}}, "structure": {"cell": {"a": 4.102, "c": 11.22}, "sites": [["Ca", "2g", 0, 0.5, 0.2527], ["Pt", "1a", 0, 0, 0], ["Pt", "1b", 0.5, 0.5, 0], ["Pt", "2g", 0, 0.5, 0.6535], ["Ag", "1c", 0.5, 0.5, 0.5], ["Ga", "1d", 0, 0, 0.5], ["Ga", "2g", 0, 0.5, 0.8701]], "relaxed_in": "r²SCAN", "starting_structure": "a calculated one from the Alexandria database"}, "ground_state": {"method": "r²SCAN", "program": "dft", "energy_above_hull_meV_per_atom": 53, "magnetic_order": "none"}, "notes_on_the_results": {"notes": ["By Löwdin's projections in the DFT code, Pt1's d orbitals hold 9.01 electrons, and dxy + dx²−y² − (dxz + dyz)/2 − dz² is −0.08, with z along the axis of Vzz; Pt2's d orbitals hold 9.02 electrons, and dxy + dx²−y² − (dxz + dyz)/2 − dz² is −0.08, with z along the axis of Vzz; Pt3's d orbitals hold 9.15 electrons, and dxy + dx²−y² − (dxz + dyz)/2 − dz² is +0.12, with z along the axis of Vzz. These counts move charge from anions to cations, so they compare only between sites with like neighbours, and to about 0.03 electron. A positive imbalance makes Vzz more positive, but uneven p orbitals, which aren't counted, often outweigh it.", "The gradient at Pt1, Pt2 and Pt3 is what is left of large parts that cancel.", "At Ca, Ag, Ga1 and Ga2, a coarser mesh of k-points may change the gradient by up to a quarter, or by 0.04 × 10²¹ V/m² where it is small.", "We haven't compared a gradient at Pt1, Pt2 and Pt3 with measurement, so the known error doesn't cover it."]}, "run_times": {"this_property": ["r²SCAN single point with electric field gradients (10 atoms, 1,960 k-points): 3.2 min on 4 vCPUs (Intel Xeon).", "r²SCAN single point with electric field gradients on a coarser k-mesh as a check (10 atoms, 968 k-points): 1.8 min on 4 vCPUs (Intel Xeon).", "r²SCAN single point (10 atoms, 432 k-points): 38 s on 4 vCPUs (AMD EPYC).", "Together these used 22 vCPU-minutes."]}}